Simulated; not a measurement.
{"step": "Rh(C2H4)2(Cp)* → Rh(cyclo[CCHCHCHCH])(C2H4)2* + H*", "covered_by": "O*, 14 in the cell, or 7.9 a nm²", "abbreviations": {"Cp": "cyclopentadienyl, C5H5"}, "face": "Rh(211)", "about": "Part of a network of reactions for the thermal atomic layer deposition of Rh on itself. The slab was cut from the crystal at rev-vdW-DF2's lattice (a = 3.811 Å), and is 8.4 Å thick, with its lowest 50% of atoms held. It has (111) terraces three atoms wide, between (100) steps. In rev-vdW-DF2's tests of this slab with Cl, CO and an adatom, a finer k-mesh than the energies' moved an energy of adsorption by up to 0.02 eV (1.3%), a wider cell (where the site was the same) by 0.006 eV (0.4%), and more held layers by 0.03 eV (1.7%), where the percentages are of those energies' mean size. The clean slab has no moment in rev-vdW-DF2, but r²SCAN+rVV10 has a magnetic state that is 2 meV an atom lower, which isn't used.", "method": "Plane-wave PAW DFT in our DFT code. rev-vdW-DF2 made the structures and vibrations, from starts that learned potentials proposed, and r²SCAN+rVV10, optB88-vdW and RPBE are single points on those structures. optB88-vdW is close kin to rev-vdW-DF2, so their agreement shows little. RPBE has no dispersion, so it binds large fragments too weakly, to the slab and to each other. A star marks what is adsorbed. Energies are electronic, with no zero-point energy unless they say so. PET-MAD ran with D3 dispersion. The slab is Rh120, with its lowest 60 atoms held, in a cell of 1.78 nm² by 25 Å, with a dipole correction. Its k-mesh is 2×2 shifted for structures and 2×2 shifted for energies, which are extrapolated from a Gaussian smearing of 0.2 eV. Each energy had a search for lower electronic states. rev-vdW-DF2's also tested for a magnet, and the other methods have spin only where it found one. In a bond or a structure the slab's atoms are marked (s) and the layer's (l), and z is from the slab's highest atom under the layer alone. Atoms count as bonded within 1.22 times the sum of their covalent radii plus 0.1 Å, and hollows of different stacking aren't told apart. Wavenumbers are with the slab held still, so by the reduced mass the stretch of a bond to one of its atoms is too low, by up to about half where that atom is much the lighter. The layer is held still too, so the stretch of a heavy atom's bond to one of its light atoms can be several times too low. The layer's copies are spectators, and whatever the equation names is added to them. Every structure has that same count, which stay whole on the slab but are arranged anew, and its energy is taken against the layer alone, as its own search arranged it, which needn't be the lowest way. What is added can squeeze the spectators into the rest of a small cell, which can cost more than on a wide face at this coverage. Only a metal atom that is added, bare or in a complex, may bond to spectators, and not if one of its ligands is their like. Any other bond to one counts as another species, and so as another step. Whether such a layer would form, or last at a process's temperature, isn't tested here. Each reactant and product is at its lowest found, in a cell of its own with the whole layer. But Rh(C2H4)2(Cp)* was sought by landing the free molecule, so a lower form may lie behind a barrier. A path may pass through such a form, and the values still count from the given one.", "the_layer_alone_in_rev-vdW-DF2": {"copies_by_their_bonds": {"O to 3 Rh": 13, "O to 2 Rh": 1}}, "search": "The learned potential PET-MAD began 18 scans and 40 guesses with the bonds half made, tried tops in 64 further arrangements of the spectators, and refined the lowest. DFT tried 1 of its lowest paths, and a lower one may exist. Moves between sites, of the spectators too, are taken to be faster than the step.", "known_errors": ["Against 15 barriers of small molecules on Ru, Rh, Ir and NiAl, derived from measurements (three are those of functionals that match molecular beams, one of them RPBE), the mean absolute error was 0.41 eV (46% of the mean size) in rev-vdW-DF2, 0.50 (55%) in r²SCAN+rVV10, 0.35 (39%) in optB88-vdW and 0.16 (18%) in RPBE. On average rev-vdW-DF2 put the 7 from the gas 0.56 eV (77%) too low, the 5 splittings on the surface 0.29 eV (31%) too low and the 3 recombinations 0.28 eV (22%) too high. In rev-vdW-DF2, 29 differences between them of over 0.2 eV (0.87 on average) were 58% off, and 86% had the right sign. So rev-vdW-DF2 missed our pass mark (0.2 eV and 25%, with differences under 50% off and 85% right in sign). RPBE met it. Trends between faces are barely tested. No measured case had a halogen, a precursor or a large ligand, or was on Mo or a silicide.", "In all 26 whole reactions that were checked against tabulated enthalpies (of metal halides, carbonyls and RuO₄), all four methods put the way from the gaseous precursor to the film too far uphill, by a mean 1.6 to 1.9 eV a molecule (47% to 57% of the mean size). Their spread doesn't show this error, and how it's shared among the steps is unknown.", "That check is of clean faces. Among spectators only two values were checked, water's binding among O on Ru and CO's barrier to burning among O on Rh (with 0.44 of a layer, against the measured 0.5), and the mean absolute error was 0.18 eV (20% of the mean size) in rev-vdW-DF2, 0.33 (37%) in r²SCAN+rVV10, 0.18 (21%) in optB88-vdW and 0.27 (30%) in RPBE. These are too few for a pass.", "A lower arrangement may exist. A fragment that is no step's reactant has seldom had such a start.", "Of 161 random states and tops on covered faces, a search twice as long from another seed found one lower by over 0.1 eV for 29 (18%), by 1.12 eV at most, and only a higher one for 25. It found one for 1 of the 2 that had none.", "In 14 random cases with no spin in the narrower cells, VASP's r²SCAN+rVV10 gave the saddles' heights over their two ends within 0.008 eV of this program's on average (1.0% of their mean size), and 0.04 eV at worst."], "outcome": "The top is a saddle that was converged on DFT's forces, with a negative curvature along its mode. DFT relaxations from its two sides gave the structures before and after it. Those could stop at 0.05 eV/Å, so either may be a shelf and no true minimum.", "top_above_the_reactants_eV": {"covered": {"rev-vdW-DF2": 1.03, "r²SCAN+rVV10": 0.83, "optB88-vdW": 1.13, "RPBE": 1.52, "range": "0.69 eV, 61% of their mean size (0.30 eV without RPBE)"}}, "top_above_the_free_molecule_eV": {"covered": {"rev-vdW-DF2": -0.02, "r²SCAN+rVV10": -0.62, "optB88-vdW": 0.07, "RPBE": 3.36, "range": "3.98 eV, 391% of their mean size (0.69 eV without RPBE)", "signs": "differ"}}, "entrance": "PET-MAD pressed the molecule through the layer onto the slab and lifted it off in several ways, and DFT relaxed only the highest point of the lowest one or two, with the height of its centre held and springs that keep its bonds from stretching far, which can raise it. A point whose layer then moved by over 0.8 Å is passed over, so the easiest way in may be lower. It lay 3.6 Å from the slab, and at -0.51 eV against the free molecule in rev-vdW-DF2. So no clear barrier over the gas was seen, but the potential may hide one further in. The layer moved by up to 0.3 Å in that relaxation, so a point further in may lie higher.", "rates": {"about": "By transition-state theory, at kT/h over the highest in free energy of the top and the two sides, with no tunnelling, diffusion or count of equivalent paths. Where two fragments meet, a constant is per site, and is to be multiplied by both coverages. The adsorbate's atoms vibrate harmonically on a rigid slab, with imaginary modes and those under 50 cm⁻¹ raised to that, which understates the entropy of what is loosely bound. They leave out the layer's own vibrations and the entropy of its arrangements. The products apart have no energy here, so no rise to them is counted.", "°C": [200, 300, 400], "forward": {"rev-vdW-DF2_zero_point_change_to_the_top_eV": -0.18, "rev-vdW-DF2_prefactor_over_the_top_at_300_°C_per_s": "5.8e+12", "log10_rate_constant_per_s": {"rev-vdW-DF2": [3.7, 5.4, 6.5], "r²SCAN+rVV10": [5.7, 7.0, 8.0], "optB88-vdW": [2.6, 4.5, 5.8], "RPBE": [-1.6, 1.0, 2.8], "range": [7.3, 6.0, 5.2], "range_without_RPBE": [3.1, 2.5, 2.2]}}, "from_the_gas": {"about": "Of an ideal gas that is trapped at every collision, and then either leaves or takes this step, on 15 sites a nm². It assumes a free way to where the path begins, which may be a ready hole in the layer, so the real chance may be orders of magnitude lower.", "collisions_per_site_and_s_at_10_Pa": [5400.0, 4900.0, 4500.0], "log10_chance_per_collision_if_the_way_in_is_free": {"rev-vdW-DF2": [-5.5, -5.7, -5.7], "r²SCAN+rVV10": [0.0, -0.5, -1.2], "optB88-vdW": [-6.4, -6.4, -6.4], "RPBE": [-41.4, -35.3, -31.0], "range": [41.4, 34.8, 29.8], "range_without_RPBE": [6.4, 5.9, 5.2]}}}, "in_rev-vdW-DF2": {"apart": {"Rh(C2H4)2(Cp)*": "Rh to 5 Rh; C to 1 Rh (×5)"}, "along_the_path": {"before": {"eV_against_the_top_on_the_structures_mesh": -0.5, "parting_C20–H21_Å": 1.11, "bonded": "Rh to 5 Rh; C to 1 Rh (×5)"}, "top": {"eV_against_the_top_on_the_structures_mesh": 0.0, "parting_C20–H21_Å": 1.64, "bonded": "Rh to 5 Rh; C to 1 Rh (×4); C to 3 Rh; H to 1 Rh"}, "after": {"eV_against_the_top_on_the_structures_mesh": -0.22, "parting_C20–H21_Å": 2.63, "bonded": "Rh to 5 Rh; C to 1 Rh (×4); C to 3 Rh; H to 3 Rh"}}, "at_the_top": {"bonds_to_the_slab_Å": {"Rh1–Rh(s)": [2.59, 2.71, 2.75, 2.83, 3.06], "C8–Rh(s)": [2.12], "C16–Rh(s)": [2.22], "C18–Rh(s)": [2.15], "C20–Rh(s)": [2.04, 2.28, 2.51], "H21–Rh(s)": [1.6], "C22–Rh(s)": [2.13]}, "own_bonds_Å": {"Rh1–C2": 2.24, "Rh1–C5": 2.26, "C2–C5": 1.39, "Rh1–C11": 2.23, "C8–C11": 1.46, "Rh1–C14": 2.19, "C14–C16": 1.49, "C16–C18": 1.44, "C18–C20": 1.48, "C14–C22": 1.49, "C20–C22": 1.47}, "bader_charge_e": 0.12, "bader_charges_e": {"Rh1": 0.31, "C2": -0.08, "C5": -0.09, "C8": -0.1, "C11": -0.1, "C14": -0.07, "C16": -0.08, "C18": -0.07, "C20": -0.18, "C22": -0.12}, "work_function_eV": {"the_layer_alone": 5.82, "with_it": 5.1}, "wavenumbers_cm-1": "658i 83 115 133 140 169 182 193 221 224 250 256 279 292 301 335 343 362 387 436 476 558 592 613 650 744 766 769 772 805 809 855 896 904 914 940 961 962 967 985 1006 1017 1048 1074 1111 1183 1192 1194 1228 1256 1282 1316 1396 1411 1430 1506 1912 2968 2973 2998 3007 3019 3032 3037 3067 3069 3081 3124 3156", "to_the_nearest_spectators_Å": ["H7–O(l) 2.06", "H23–O(l) 2.10", "H3–O(l) 2.10"]}}, "notes": ["The clean face's top is no saddle.", "In RPBE the reactant lies above the free molecule at this structure, so barriers and rates from that state mean little there."], "doubts": ["Some of these results are doubtful; see the notes after them."], "notes_on_the_results": {"doubts": ["Rh(C2H4)2(Cp)* has a ring that lies on the surface, and holds its Rh by only one carbon, so it's well on the way to splitting.", "In rev-vdW-DF2 2 of 4 starts of Rh(C2H4)2(Cp)* didn't stay as they were. The lowest of those became Rh(C2H4)(Cp)* + C2H4*, 0.45 eV below the given state, which may be short-lived.", "Rh(C2H4)2(Cp)* on the clean face has a ring that lies on the slab, and holds its Rh by only one carbon, so it's well on the way to splitting.", "In rev-vdW-DF2 3 of 4 starts of Rh(C2H4)2(Cp)* on the clean face didn't stay as they were. The lowest of those became Rh(C2H4)* + (Cp)* + C2H4*, 1.59 eV below the given state, which may be short-lived."]}, "run_times": ["a search for a fragment's layers with the learned potential PET-MAD (160 atoms): 5,590 s on 16 vCPUs (Intel Xeon).", "anneals by molecular dynamics, and relaxations with a learned potential, and not DFT (134 atoms): 45 s on one shared H100.", "relaxations with a learned potential, and not DFT (134 atoms): 1 s on one shared H100.", "rev-vdW-DF2 relaxation of a slab in our DFT code, 4 runs (134 atoms): 206 to 1,100 s each on 16 vCPUs (AMD EPYC, Intel Xeon).", "rev-vdW-DF2 single point on a slab in our DFT code, with a search for lower electronic states, 4 runs (134 to 157 atoms): 62 to 1,194 s each on 16 vCPUs (AMD EPYC, Intel Xeon).", "a search for a fragment's poses with the learned potential PET-MAD (143 atoms): 2,230 s on 16 vCPUs (AMD EPYC).", "a search for a step's saddles with the learned potential PET-MAD, 2 runs (143 to 157 atoms): 1,563 to 2,086 s each on 16 vCPUs (AMD EPYC).", "a search for a fragment's poses among spectators with the learned potential PET-MAD (157 atoms): 2,822 s on 16 vCPUs (AMD EPYC).", "rev-vdW-DF2 search for a saddle and its ends in our DFT code, with the learned potential PET-MAD choosing the steps (157 atoms): 1,310 s on 16 vCPUs (AMD EPYC).", "r²SCAN+rVV10 single point on a slab in our DFT code, with a search for lower electronic states, 2 runs (134 to 157 atoms): 345 to 736 s each on 16 vCPUs (AMD EPYC, Intel Xeon).", "optB88-vdW single point on a slab in our DFT code, with a search for lower electronic states, 2 runs (134 to 157 atoms): 95 to 235 s each on 16 vCPUs (AMD EPYC, Intel Xeon).", "RPBE single point on a slab in our DFT code, with a search for lower electronic states, 2 runs (134 to 157 atoms): 87 to 96 s each on 16 vCPUs (AMD EPYC).", "rev-vdW-DF2 force constants of an adsorbate by finite differences in our DFT code, 4 runs (157 atoms): 1,557 to 2,025 s each on 16 vCPUs (AMD EPYC)."]}